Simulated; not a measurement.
{"formula": "Y3In5O12", "space_group": "Ia-3d", "property": "refractive index and optical absorption", "method": {"name": "r²SCAN by independent particles, moved to HSE06's gap, without excitons, local fields, phonons or spin–orbit coupling", "program": "dft", "known_error": "In our tests on 54 crystals with direct gaps over 1.2 eV, it missed the refractive index measured below the gap by 3% on average, while Abbe numbers were about a quarter too high, and absorption near the edge was often only half the measured."}, "notes": ["The onsets share the error of HSE06's gap. In our tests on 31 oxides and halides of Zn, Cd, Ga, In, Ge, Sn or Sb, HSE06's gap was nearly always narrower than the measured one, by 0.55 eV on average.", "The remaining notes are on the crystal's structure and ground state.", "The gap of an oxide of Zn, Cd, In or tetravalent Sn in r²SCAN is often half the real one."], "values": {"refractive_index_at_long_wavelengths": 1.97, "electronic_permittivity": 3.89, "refractive_index_at_589_nm": 2.02, "abbe_number": 27, "onset_of_direct_absorption_at_1_per_μm_eV": 3.84, "onset_above_band_gap_eV": 0.38, "onset_of_direct_absorption_at_10_per_μm_eV": 4.37, "direct_absorption_at_589_nm_per_μm": 0, "efficiency_of_an_ideal_solar_cell_0.5_μm_thick_by_direct_absorption_percent": 0.3}, "structure": {"cell": {"a": 13.002}, "sites": [["Y", "24c", 0.125, 0, 0.25], ["In", "16a", 0, 0, 0], ["In", "24d", 0.375, 0, 0.25], ["O", "96h", 0.0208, 0.064, 0.6525]], "relaxed_in": "r²SCAN", "starting_structure": "a calculated one from the Alexandria database"}, "ground_state": {"method": "r²SCAN", "program": "dft", "energy_above_hull_meV_per_atom": 105, "magnetic_order": "none"}, "notes_on_the_results": {"notes": ["Every transition is moved up by 0.96 eV, which makes the least direct gap 3.46 eV, as in HSE06. That is also its band gap.", "The transition across r²SCAN's least direct gap, at Γ, is forbidden or nearly so: its Kane energy 2|p|²/m is under 0.01 eV. The first transition at that point whose mean Kane energy is 1 eV or more lies 0.39 eV higher.", "Direct absorption that is under 1 per μm, but can still matter in a thick piece, begins at the least direct gap of 3.46 eV.", "Up to 10 eV, the mean ε₂, smoothed by 0.1 eV, has a peak of 4.9 at 9.4 eV."]}, "run_times": {"this_property": ["HSE06 single point (80 atoms, 2×2×2 k-mesh): 43 s on 32 vCPUs (Intel Xeon).", "r²SCAN single point with independent-particle optics (80 atoms, 3×3×3 k-mesh, 635 bands, k·p interpolation between the k-points): 3.9 min on 16 vCPUs (Intel Xeon).", "r²SCAN single point with independent-particle optics (80 atoms, 3×3×3 k-mesh, 1 k-point for the optics, 172 empty bands): 81 s on 16 vCPUs (Intel Xeon).", "Together these used 1.8 vCPU-hours."]}}